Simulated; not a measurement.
{"formula": "C13H13N3O2S", "space_group": "P-1", "property": "band gap", "method": {"name": "HSE06, without phonons or spin–orbit coupling, but for the values that name the coupling", "program": "dft", "known_error": ""}, "notes": ["HSE06's band edges were sought on its k-mesh, at points where the ground state's bands lie at or near their edges, and where its own levels pointed to a narrower gap. So a place that symmetry doesn't fix is usually taken from those bands, and is only rough.", "Coordinates of k are in the reciprocal axes of the conventional cell."], "values": {"band_gap_eV": 3.59, "gap_type": "indirect, but nearly direct", "valence_top_at": "zone-boundary point k = (0.5, 0.5, 0.5)", "conduction_bottom_at": "zone-boundary point k = (0, 0.5, 0)", "least_direct_gap_eV": 3.62, "least_direct_gap_at": "near k = (0.21, 0.55, 0.63)", "band_gap_with_spin_orbit_eV": 3.59}, "structure": {"cell": {"a": 8.666, "b": 9.744, "c": 9.6, "alpha": 60.38, "beta": 67.21, "gamma": 62.67}, "sites": [["C", "2i", 0.0846, 0.2939, 0.1538], ["C", "2i", 0.1718, 0.7552, 0.1123], ["C", "2i", 0.2103, 0.0005, 0.4042], ["C", "2i", 0.2165, 0.3393, 0.5392], ["C", "2i", 0.2287, 0.3567, 0.1254], ["C", "2i", 0.2282, 0.449, 0.5838], ["C", "2i", 0.2774, 0.0462, 0.5808], ["C", "2i", 0.2783, 0.5858, 0.1041], ["C", "2i", 0.2848, 0.1669, 0.6265], ["C", "2i", 0.3204, 0.7727, 0.6162], ["C", "2i", 0.3369, 0.8739, 0.669], ["C", "2i", 0.3621, 0.1147, 0.7553], ["C", "2i", 0.3679, 0.2346, 0.79], ["H", "2i", 0.0329, 0.6592, 0.7628], ["H", "2i", 0.0489, 0.3453, 0.0357], ["H", "2i", 0.0843, 0.8321, 0.0246], ["H", "2i", 0.0912, 0.7451, 0.2346], ["H", "2i", 0.1545, 0.3857, 0.4386], ["H", "2i", 0.1771, 0.5837, 0.5174], ["H", "2i", 0.2628, 0.8188, 0.0829], ["H", "2i", 0.3604, 0.5934, -0.0169], ["H", "2i", 0.3585, 0.6373, 0.6812], ["H", "2i", 0.3648, 0.5072, 0.1927], ["H", "2i", 0.3955, 0.8196, 0.7734], ["H", "2i", 0.4224, -0.0164, 0.8264], ["H", "2i", 0.4284, 0.1961, 0.8893], ["O", "2i", 0.155, 0.5033, 0.1426], ["O", "2i", 0.3868, 0.2921, 0.0846], ["N", "2i", 0.2131, 0.1098, 0.4465], ["N", "2i", 0.2561, 0.834, 0.4839], ["N", "2i", 0.3018, 0.3994, 0.7078], ["S", "2i", 0.1488, 0.0717, 0.2198]], "relaxed_in": "r²SCAN+rVV10", "starting_structure": "a measured one from the Crystallography Open Database"}, "ground_state": {"method": "r²SCAN+rVV10", "program": "dft", "energy_above_hull_meV_per_atom": 228, "band_gap_eV": 2.81, "magnetic_order": "none"}, "notes_on_the_results": {"notes": ["Spin–orbit coupling doesn't change the gap in r²SCAN on this structure, and so is taken not to change HSE06's.", "The remaining notes are on the crystal's structure and ground state.", "Its volume ends 8% smaller than in the measured structure from which it began. The calculation leaves out thermal and zero-point expansion."]}, "run_times": {"this_property": ["HSE06 single point with band energies (64 atoms, 12 k-points, bands at 8 k-points): 34 s on 32 vCPUs (Intel Xeon).", "r²SCAN single point, 2 runs (64 atoms): 7 s (3×3×3 k-mesh) and 16 s (80 k-points) on 16 vCPUs (AMD EPYC).", "r²SCAN single point with band energies, 2 runs (64 atoms, 3×3×3 k-mesh): 18 s (bands at 97 k-points) and 32 s (bands at 61 k-points) on 16 vCPUs.", "r²SCAN+SOC single point with band energies (64 atoms, 3×3×3 k-mesh, with a search for the band edges over many further k-points): 40 s on 16 vCPUs (Intel Xeon).", "Together these used 48 vCPU-minutes.", "Of these, the runs added for a study of the band edges with spin–orbit coupling (methods run: r²SCAN, r²SCAN+SOC) used 30 vCPU-minutes.", "A calculation may also rest on runs that weren't added for it."]}}